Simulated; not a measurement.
{"series": "The ions of ScHX2, in the gas", "what_changes": "the ligand X", "about": "These values are gathered from the members' own records, and the series may have further members that aren't given here. A pair of members is compared in the methods that have both. The methods disagree on it if two put it in opposite orders, each by more than any stated margin, and it's otherwise too close to tell if one is within that margin. Signs are counted likewise. A percentage is null where the mean size is within the margin. Agreement between methods doesn't show that they're right.", "quantities": [{"quantity": "the vertical ionisation energy, in eV", "methods_and_checks": ["Single points in PySCF, in a triple-zeta basis with diffuse functions (quadruple zeta for CCSD(T)), on ωB97X-D3(BJ) structures, with a shared spin–orbit shift and, unless the value is vertical, zero-point energy. A member may never have been made. The check that follows covers only the members that are marked as within it. On 24 measured vertical ionisation energies of transition metals' compounds (d⁰ and d¹⁰ halides and oxides, metallocenes and two carbonyls), ωB97M-V is off by a mean of 0.22 eV (2.3%), which passes the limit of 5% that was set beforehand, as do its trends."], "members": [{"member": "ScCp2H (X = Cp)", "ωB97M-V": 8.59, "PBE0-D3(BJ)": 8.32, "r²SCAN-D4": 8.24, "B2GP-PLYP-D3(BJ)": 8.38}, {"member": "ScHEt2 (X = Et)", "note": "ScHEt2 has 2 further Sc–C contacts at a bonding distance (2.55 Å) and 2 further Sc–H contacts at a bonding distance (2.23 Å).", "ωB97M-V": 8.43, "PBE0-D3(BJ)": 8.11, "r²SCAN-D4": 7.96, "B2GP-PLYP-D3(BJ)": 8.29, "CCSD(T)": 8.44}, {"member": "ScH(iPr)2 (X = iPr, isopropyl)", "note": "ScH(iPr)2 has 4 further Sc–H contacts at a bonding distance (2.27, 2.30 Å).", "ωB97M-V": 7.7, "PBE0-D3(BJ)": 7.37, "r²SCAN-D4": 7.2, "B2GP-PLYP-D3(BJ)": 7.6, "CCSD(T)": 7.7}, {"member": "ScH(tBu)2 (X = tBu, tert-butyl)", "note": "ScH(tBu)2 has 1 further Sc–H contact at a bonding distance (2.30 Å) and 1 further Sc–C contact at a bonding distance (2.42 Å).", "ωB97M-V": 7.47, "PBE0-D3(BJ)": 7.13, "r²SCAN-D4": 6.94, "B2GP-PLYP-D3(BJ)": 7.41}, {"member": "ScH(vinyl)2 (X = vinyl, vinyl)", "note": "ScH(vinyl)2 has 2 further Sc–C contacts at a bonding distance (2.46 Å) and 2 further Sc–H contacts at a bonding distance (2.19 Å).", "ωB97M-V": 9.32, "PBE0-D3(BJ)": 8.9, "r²SCAN-D4": 8.65, "B2GP-PLYP-D3(BJ)": 9.21, "CCSD(T)": 9.29}, {"member": "ScHCl2 (X = Cl)", "ωB97M-V": 10.92, "PBE0-D3(BJ)": 10.57, "r²SCAN-D4": 10.37, "B2GP-PLYP-D3(BJ)": 10.66, "CCSD(T)": 10.77}, {"member": "ScH(NHMe)2 (X = NHMe, methylamido)", "ωB97M-V": 8.57, "PBE0-D3(BJ)": 8.14, "r²SCAN-D4": 7.91, "B2GP-PLYP-D3(BJ)": 8.58, "CCSD(T)": 8.66}, {"member": "ScH(NMe2)2 (X = NMe2, dimethylamido)", "ωB97M-V": 8.0, "PBE0-D3(BJ)": 7.6, "r²SCAN-D4": 7.38, "B2GP-PLYP-D3(BJ)": 8.0, "CCSD(T)": 8.08}, {"member": "ScH(NEtMe)2 (X = NEtMe, ethylmethylamido)", "ωB97M-V": 7.85, "PBE0-D3(BJ)": 7.46, "r²SCAN-D4": 7.24, "B2GP-PLYP-D3(BJ)": 7.85}, {"member": "ScH(OMe)2 (X = OMe, methoxo)", "ωB97M-V": 9.48, "PBE0-D3(BJ)": 9.06, "r²SCAN-D4": 8.72, "B2GP-PLYP-D3(BJ)": 9.2, "CCSD(T)": 9.34}, {"member": "ScH(OiPr)2 (X = OiPr, isopropoxo)", "ωB97M-V": 9.32, "PBE0-D3(BJ)": 8.83, "r²SCAN-D4": 8.47, "B2GP-PLYP-D3(BJ)": 9.03}], "agreement": {"margin": 0.05, "all methods": {"on_each_member's_sign": {"agree": 11, "disagree": 0}, "on_each_pair's_order": {"agree": 50, "disagree": 1, "too_close_to_tell": 4}}, "PBE0-D3(BJ) against ωB97M-V": {"on_each_member's_sign": {"agree": 11, "disagree": 0}, "on_each_pair's_order": {"agree": 52, "disagree": 0, "too_close_to_tell": 3}, "mean_difference": -0.378, "mean_absolute_difference_as_percent_of_the_mean_size": 4.3, "mean_absolute_difference_in_changes_between_members_as_percent_of_their_mean_size": 6.4}, "r²SCAN-D4 against ωB97M-V": {"on_each_member's_sign": {"agree": 11, "disagree": 0}, "on_each_pair's_order": {"agree": 51, "disagree": 0, "too_close_to_tell": 4}, "mean_difference": -0.597, "mean_absolute_difference_as_percent_of_the_mean_size": 6.9, "mean_absolute_difference_in_changes_between_members_as_percent_of_their_mean_size": 14.2}, "B2GP-PLYP-D3(BJ) against ωB97M-V": {"on_each_member's_sign": {"agree": 11, "disagree": 0}, "on_each_pair's_order": {"agree": 52, "disagree": 0, "too_close_to_tell": 3}, "mean_difference": -0.131, "mean_absolute_difference_as_percent_of_the_mean_size": 1.5, "mean_absolute_difference_in_changes_between_members_as_percent_of_their_mean_size": 11.8}, "CCSD(T) against ωB97M-V": {"on_each_member's_sign": {"agree": 7, "disagree": 0}, "on_each_pair's_order": {"agree": 20, "disagree": 0, "too_close_to_tell": 1}, "mean_difference": -0.02, "mean_absolute_difference_as_percent_of_the_mean_size": 0.8, "mean_absolute_difference_in_changes_between_members_as_percent_of_their_mean_size": 8.9}}}, {"quantity": "the adiabatic ionisation energy, in eV", "methods_and_checks": ["Single points in PySCF, in a triple-zeta basis with diffuse functions (quadruple zeta for CCSD(T)), on ωB97X-D3(BJ) structures, with a shared spin–orbit shift and, unless the value is vertical, zero-point energy. A member may never have been made. Each ion has the lowest form that any start reached. Other isomers weren't searched for, and may lie lower. The check that follows covers only the members that are marked as within it. On 23 measured adiabatic ionisation energies of transition metals' compounds (small oxides, carbonyls, Cp compounds and three monofluorides), ωB97M-V is off by a mean of 0.22 eV (2.9%), which passes the limit of 5% that was set beforehand, as do its trends."], "members": [{"member": "ScCp2H (X = Cp)", "note": "ScCp2H⁺ has 1 new C–H contact at a bonding distance (1.14 Å). So this value isn't comparable with an intact ion's.", "ωB97M-V": 7.0, "PBE0-D3(BJ)": 6.76, "r²SCAN-D4": 6.76, "B2GP-PLYP-D3(BJ)": 7.02}, {"member": "ScHEt2 (X = Et)", "note": "ScHEt2 has 2 further Sc–C contacts at a bonding distance (2.55 Å) and 2 further Sc–H contacts at a bonding distance (2.23 Å).", "ωB97M-V": 7.59, "PBE0-D3(BJ)": 7.43, "r²SCAN-D4": 7.32, "B2GP-PLYP-D3(BJ)": 7.52, "CCSD(T)": 7.64}, {"member": "ScH(iPr)2 (X = iPr, isopropyl)", "note": "ScH(iPr)2 has 4 further Sc–H contacts at a bonding distance (2.27, 2.30 Å).", "ωB97M-V": 7.01, "PBE0-D3(BJ)": 6.87, "r²SCAN-D4": 6.78, "B2GP-PLYP-D3(BJ)": 6.96, "CCSD(T)": 7.08}, {"member": "ScH(tBu)2 (X = tBu, tert-butyl)", "note": "ScH(tBu)2 has 1 further Sc–H contact at a bonding distance (2.30 Å) and 1 further Sc–C contact at a bonding distance (2.42 Å).", "ωB97M-V": 6.72, "PBE0-D3(BJ)": 6.53, "r²SCAN-D4": 6.45, "B2GP-PLYP-D3(BJ)": 6.68}, {"member": "ScH(vinyl)2 (X = vinyl, vinyl)", "note": "ScH(vinyl)2 has 2 further Sc–C contacts at a bonding distance (2.46 Å) and 2 further Sc–H contacts at a bonding distance (2.19 Å). ScH(vinyl)2⁺ has 1 new C–C contact at a bonding distance (1.43 Å). So this value isn't comparable with an intact ion's.", "ωB97M-V": 5.87, "PBE0-D3(BJ)": 5.57, "r²SCAN-D4": 5.64, "B2GP-PLYP-D3(BJ)": 5.89, "CCSD(T)": 6.05}, {"member": "ScHCl2 (X = Cl)", "note": "ScHCl2⁺ has 1 stretched or broken Sc–H bond (2.95 Å) and 1 new Cl–H contact at a bonding distance (1.29 Å). So this value isn't comparable with an intact ion's.", "ωB97M-V": 9.12, "PBE0-D3(BJ)": 9.09, "r²SCAN-D4": 9.17, "B2GP-PLYP-D3(BJ)": 9.3, "CCSD(T)": 9.44}, {"member": "ScH(NHMe)2 (X = NHMe, methylamido)", "note": "ScH(NHMe)2⁺ has 1 stretched or broken Sc–H bond (2.84 Å) and 1 new N–H contact at a bonding distance (1.02 Å). So this value isn't comparable with an intact ion's.", "ωB97M-V": 6.56, "PBE0-D3(BJ)": 6.45, "r²SCAN-D4": 6.48, "B2GP-PLYP-D3(BJ)": 6.6, "CCSD(T)": 6.74}, {"member": "ScH(NMe2)2 (X = NMe2, dimethylamido)", "ωB97M-V": 7.43, "PBE0-D3(BJ)": 7.3, "r²SCAN-D4": 7.23, "B2GP-PLYP-D3(BJ)": 7.45, "CCSD(T)": 7.57}, {"member": "ScH(NEtMe)2 (X = NEtMe, ethylmethylamido)", "note": "ScH(NEtMe)2⁺ has 1 new Sc–C contact at a bonding distance (2.65 Å). So this value isn't comparable with an intact ion's.", "ωB97M-V": 7.13, "PBE0-D3(BJ)": 7.0, "r²SCAN-D4": 6.93, "B2GP-PLYP-D3(BJ)": 7.13}, {"member": "ScH(OMe)2 (X = OMe, methoxo)", "ωB97M-V": 8.71, "PBE0-D3(BJ)": 8.45, "r²SCAN-D4": 8.39, "B2GP-PLYP-D3(BJ)": 8.53, "CCSD(T)": 8.69}, {"member": "ScH(OiPr)2 (X = OiPr, isopropoxo)", "note": "ScH(OiPr)2⁺ has 1 stretched or broken Sc–H bond (2.86 Å) and 1 new O–H contact at a bonding distance (0.97 Å). So this value isn't comparable with an intact ion's.", "ωB97M-V": 7.31, "PBE0-D3(BJ)": 7.2, "r²SCAN-D4": 7.23, "B2GP-PLYP-D3(BJ)": 7.4}], "agreement": {"margin": 0.05, "all methods": {"on_each_member's_sign": {"agree": 11, "disagree": 0}, "on_each_pair's_order": {"agree": 52, "disagree": 1, "too_close_to_tell": 2}}, "PBE0-D3(BJ) against ωB97M-V": {"on_each_member's_sign": {"agree": 11, "disagree": 0}, "on_each_pair's_order": {"agree": 54, "disagree": 0, "too_close_to_tell": 1}, "mean_difference": -0.164, "mean_absolute_difference_as_percent_of_the_mean_size": 2.2, "mean_absolute_difference_in_changes_between_members_as_percent_of_their_mean_size": 8.7}, "r²SCAN-D4 against ωB97M-V": {"on_each_member's_sign": {"agree": 11, "disagree": 0}, "on_each_pair's_order": {"agree": 52, "disagree": 0, "too_close_to_tell": 3}, "mean_difference": -0.188, "mean_absolute_difference_as_percent_of_the_mean_size": 2.7, "mean_absolute_difference_in_changes_between_members_as_percent_of_their_mean_size": 11.5}, "B2GP-PLYP-D3(BJ) against ωB97M-V": {"on_each_member's_sign": {"agree": 11, "disagree": 0}, "on_each_pair's_order": {"agree": 53, "disagree": 0, "too_close_to_tell": 2}, "mean_difference": 0.00273, "mean_absolute_difference_as_percent_of_the_mean_size": 0.9, "mean_absolute_difference_in_changes_between_members_as_percent_of_their_mean_size": 10.0}, "CCSD(T) against ωB97M-V": {"on_each_member's_sign": {"agree": 7, "disagree": 0}, "on_each_pair's_order": {"agree": 21, "disagree": 0}, "mean_difference": 0.131, "mean_absolute_difference_as_percent_of_the_mean_size": 1.8, "mean_absolute_difference_in_changes_between_members_as_percent_of_their_mean_size": 9.5}}}, {"quantity": "the adiabatic electron affinity, in eV", "methods_and_checks": ["Single points in PySCF, in a triple-zeta basis with diffuse functions (quadruple zeta for CCSD(T)), on ωB97X-D3(BJ) structures, with a shared spin–orbit shift and, unless the value is vertical, zero-point energy. A member may never have been made. Each ion has the lowest form that any start reached. Other isomers weren't searched for, and may lie lower. The check that follows covers only the members that are marked as within it. On 36 measured adiabatic electron affinities of transition metals' compounds (mostly oxides and carbonyls, with only two halides), ωB97M-V is off by a mean of 0.20 eV (9.8%), which passes the limit of 12% that was set beforehand, as do its trends."], "members": [{"member": "ScCp2H (X = Cp)", "ωB97M-V": 0.3, "PBE0-D3(BJ)": 0.31, "r²SCAN-D4": 0.42, "B2GP-PLYP-D3(BJ)": 0.18}, {"member": "ScHEt2 (X = Et)", "note": "ScHEt2 has 2 further Sc–C contacts at a bonding distance (2.55 Å) and 2 further Sc–H contacts at a bonding distance (2.23 Å). ScHEt2⁻ has 2 stretched or broken Sc–H bonds (3.26, 3.32 Å). So this value isn't comparable with an intact ion's.", "ωB97M-V": 0.35, "PBE0-D3(BJ)": 0.48, "r²SCAN-D4": 0.48, "B2GP-PLYP-D3(BJ)": 0.44, "CCSD(T)": 0.48}, {"member": "ScH(iPr)2 (X = iPr, isopropyl)", "note": "ScH(iPr)2 has 4 further Sc–H contacts at a bonding distance (2.27, 2.30 Å). ScH(iPr)2⁻ has 4 stretched or broken Sc–H bonds (3.06, 3.16, 3.25, 3.32 Å). So this value isn't comparable with an intact ion's.", "ωB97M-V": 0.37, "PBE0-D3(BJ)": 0.46, "r²SCAN-D4": 0.46, "B2GP-PLYP-D3(BJ)": 0.44, "CCSD(T)": 0.51}, {"member": "ScH(tBu)2 (X = tBu, tert-butyl)", "note": "ScH(tBu)2 has 1 further Sc–H contact at a bonding distance (2.30 Å) and 1 further Sc–C contact at a bonding distance (2.42 Å). ScH(tBu)2⁻ has 1 stretched or broken Sc–H bond (3.05 Å). So this value isn't comparable with an intact ion's.", "ωB97M-V": 0.43, "PBE0-D3(BJ)": 0.53, "r²SCAN-D4": 0.56, "B2GP-PLYP-D3(BJ)": 0.51}, {"member": "ScH(vinyl)2 (X = vinyl, vinyl)", "note": "ScH(vinyl)2 has 2 further Sc–C contacts at a bonding distance (2.46 Å) and 2 further Sc–H contacts at a bonding distance (2.19 Å).", "ωB97M-V": 0.44, "PBE0-D3(BJ)": 0.46, "r²SCAN-D4": 0.45, "B2GP-PLYP-D3(BJ)": 0.37, "CCSD(T)": 0.32}, {"member": "ScHCl2 (X = Cl)", "ωB97M-V": 1.58, "PBE0-D3(BJ)": 1.55, "r²SCAN-D4": 1.56, "B2GP-PLYP-D3(BJ)": 1.47, "CCSD(T)": 1.43}, {"member": "ScH(NHMe)2 (X = NHMe, methylamido)", "ωB97M-V": 0.15, "PBE0-D3(BJ)": 0.3, "r²SCAN-D4": 0.36, "B2GP-PLYP-D3(BJ)": 0.23, "CCSD(T)": 0.31}, {"member": "ScH(NMe2)2 (X = NMe2, dimethylamido)", "ωB97M-V": 0.22, "PBE0-D3(BJ)": 0.36, "r²SCAN-D4": 0.43, "B2GP-PLYP-D3(BJ)": 0.28, "CCSD(T)": 0.36}, {"member": "ScH(NEtMe)2 (X = NEtMe, ethylmethylamido)", "ωB97M-V": 0.25, "PBE0-D3(BJ)": 0.37, "r²SCAN-D4": 0.44, "B2GP-PLYP-D3(BJ)": 0.28}, {"member": "ScH(OMe)2 (X = OMe, methoxo)", "ωB97M-V": 0.3, "PBE0-D3(BJ)": 0.47, "r²SCAN-D4": 0.53, "B2GP-PLYP-D3(BJ)": 0.33, "CCSD(T)": 0.38}, {"member": "ScH(OiPr)2 (X = OiPr, isopropoxo)", "ωB97M-V": 0.35, "PBE0-D3(BJ)": 0.5, "r²SCAN-D4": 0.59, "B2GP-PLYP-D3(BJ)": 0.38}], "agreement": {"margin": 0.05, "all methods": {"on_each_member's_sign": {"agree": 11, "disagree": 0}, "on_each_pair's_order": {"agree": 21, "disagree": 8, "too_close_to_tell": 26}}, "PBE0-D3(BJ) against ωB97M-V": {"on_each_member's_sign": {"agree": 11, "disagree": 0}, "on_each_pair's_order": {"agree": 34, "disagree": 0, "too_close_to_tell": 21}, "mean_difference": 0.0955, "mean_absolute_difference_as_percent_of_the_mean_size": 23.4, "mean_absolute_difference_in_changes_between_members_as_percent_of_their_mean_size": 23.7}, "r²SCAN-D4 against ωB97M-V": {"on_each_member's_sign": {"agree": 11, "disagree": 0}, "on_each_pair's_order": {"agree": 27, "disagree": 3, "too_close_to_tell": 25}, "mean_difference": 0.14, "mean_absolute_difference_as_percent_of_the_mean_size": 33.3, "mean_absolute_difference_in_changes_between_members_as_percent_of_their_mean_size": 31.7}, "B2GP-PLYP-D3(BJ) against ωB97M-V": {"on_each_member's_sign": {"agree": 11, "disagree": 0}, "on_each_pair's_order": {"agree": 34, "disagree": 3, "too_close_to_tell": 18}, "mean_difference": 0.0155, "mean_absolute_difference_as_percent_of_the_mean_size": 16.2, "mean_absolute_difference_in_changes_between_members_as_percent_of_their_mean_size": 27.1}, "CCSD(T) against ωB97M-V": {"on_each_member's_sign": {"agree": 7, "disagree": 0}, "on_each_pair's_order": {"agree": 12, "disagree": 3, "too_close_to_tell": 6}, "mean_difference": 0.0543, "mean_absolute_difference_as_percent_of_the_mean_size": 27.0, "mean_absolute_difference_in_changes_between_members_as_percent_of_their_mean_size": 31.5}}}, {"quantity": "the peak of the total cross section for ionisation by electrons, in Å²", "methods_and_checks": ["The binary-encounter-Bethe (BEB) model, on PySCF's Hartree–Fock orbitals with its threshold moved to DFT's ionisation energy, or on G₀W₀'s levels from ωB97X-D3(BJ). Both have core potentials beyond Ne. On 1 measured peak cross section of a transition metal's compound, BEB on Hartree–Fock's levels is off by 0.30 Å² (2.0%), but that is too few to judge."], "members": [{"member": "ScCp2H (X = Cp)", "BEB on Hartree–Fock's levels": 25.6, "BEB on G₀W₀'s levels": 28.5}, {"member": "ScHEt2 (X = Et)", "note": "ScHEt2 has 2 further Sc–C contacts at a bonding distance (2.55 Å) and 2 further Sc–H contacts at a bonding distance (2.23 Å).", "BEB on Hartree–Fock's levels": 15.7, "BEB on G₀W₀'s levels": 17.4}, {"member": "ScH(iPr)2 (X = iPr, isopropyl)", "note": "ScH(iPr)2 has 4 further Sc–H contacts at a bonding distance (2.27, 2.30 Å).", "BEB on Hartree–Fock's levels": 21.0, "BEB on G₀W₀'s levels": 23.7}, {"member": "ScH(tBu)2 (X = tBu, tert-butyl)", "note": "ScH(tBu)2 has 1 further Sc–H contact at a bonding distance (2.30 Å) and 1 further Sc–C contact at a bonding distance (2.42 Å).", "BEB on Hartree–Fock's levels": 26.0, "BEB on G₀W₀'s levels": 29.4}, {"member": "ScH(vinyl)2 (X = vinyl, vinyl)", "note": "ScH(vinyl)2 has 2 further Sc–C contacts at a bonding distance (2.46 Å) and 2 further Sc–H contacts at a bonding distance (2.19 Å).", "BEB on Hartree–Fock's levels": 13.8, "BEB on G₀W₀'s levels": 15.2}, {"member": "ScHCl2 (X = Cl)", "BEB on Hartree–Fock's levels": 10.0, "BEB on G₀W₀'s levels": 11.0}, {"member": "ScH(NHMe)2 (X = NHMe, methylamido)", "BEB on Hartree–Fock's levels": 14.7, "BEB on G₀W₀'s levels": 16.4}, {"member": "ScH(NMe2)2 (X = NMe2, dimethylamido)", "BEB on Hartree–Fock's levels": 19.8, "BEB on G₀W₀'s levels": 22.3}, {"member": "ScH(NEtMe)2 (X = NEtMe, ethylmethylamido)", "BEB on Hartree–Fock's levels": 24.8, "BEB on G₀W₀'s levels": 28.1}, {"member": "ScH(OMe)2 (X = OMe, methoxo)", "BEB on Hartree–Fock's levels": 12.5, "BEB on G₀W₀'s levels": 14.2}, {"member": "ScH(OiPr)2 (X = OiPr, isopropoxo)", "BEB on Hartree–Fock's levels": 22.3, "BEB on G₀W₀'s levels": 25.4}], "agreement": {"BEB on G₀W₀'s levels against BEB on Hartree–Fock's levels": {"on_each_member's_sign": {"agree": 11, "disagree": 0}, "on_each_pair's_order": {"agree": 55, "disagree": 0}, "mean_difference": 2.31, "mean_absolute_difference_as_percent_of_the_mean_size": 12.3, "mean_absolute_difference_in_changes_between_members_as_percent_of_their_mean_size": 14.6}}}, {"quantity": "the mean static electronic polarisability, in Å³", "methods_and_checks": ["ωB97M-V without its VV10 term, in PySCF, with all electrons in x2c-TZVPPall and diffuse functions. The polarisability is the electronic part alone, from the dipole in small static fields. The check that follows covers only the members that are marked as within it. On 16 measured polarisabilities (of hydrides, halides, three metallocenes and OsO4), ωB97M-V is off by a mean of 0.31 Å³ (3.6%), which passes the limit of 6% that was set beforehand, as do its trends."], "members": [{"member": "ScCp2H (X = Cp)", "ωB97M-V": 20.3}, {"member": "ScHEt2 (X = Et)", "note": "ScHEt2 has 2 further Sc–C contacts at a bonding distance (2.55 Å) and 2 further Sc–H contacts at a bonding distance (2.23 Å).", "ωB97M-V": 13.8}, {"member": "ScH(iPr)2 (X = iPr, isopropyl)", "note": "ScH(iPr)2 has 4 further Sc–H contacts at a bonding distance (2.27, 2.30 Å).", "ωB97M-V": 17.7}, {"member": "ScH(tBu)2 (X = tBu, tert-butyl)", "note": "ScH(tBu)2 has 1 further Sc–H contact at a bonding distance (2.30 Å) and 1 further Sc–C contact at a bonding distance (2.42 Å).", "ωB97M-V": 21.8}, {"member": "ScH(vinyl)2 (X = vinyl, vinyl)", "note": "ScH(vinyl)2 has 2 further Sc–C contacts at a bonding distance (2.46 Å) and 2 further Sc–H contacts at a bonding distance (2.19 Å).", "ωB97M-V": 12.8}, {"member": "ScHCl2 (X = Cl)", "ωB97M-V": 9.67}, {"member": "ScH(NHMe)2 (X = NHMe, methylamido)", "ωB97M-V": 12.8}, {"member": "ScH(NMe2)2 (X = NMe2, dimethylamido)", "ωB97M-V": 16.9}, {"member": "ScH(NEtMe)2 (X = NEtMe, ethylmethylamido)", "ωB97M-V": 20.4}, {"member": "ScH(OMe)2 (X = OMe, methoxo)", "ωB97M-V": 11.2}, {"member": "ScH(OiPr)2 (X = OiPr, isopropoxo)", "ωB97M-V": 18.5}]}]}